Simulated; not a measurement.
{"formula": "MgSn(PO4)2", "space_group": "C2/m", "property": "dielectric response", "method": {"name": "r²SCAN perturbation theory, at 0 K", "program": "dft", "known_error": "In our tests against measurements, in r²SCAN, electronic permittivities of main-group and closed-shell compounds were typically 4% too high (65 crystals), and static ones under 20 were 4% off (85, mostly measured at room temperature)."}, "notes": ["The indices and the reflectance, at normal incidence, hold well below the gap and above the vibrations, and the polarisability is by Clausius and Mossotti's relation. A single permittivity is a mean over directions, and the single index and the reflectance follow from the mean electronic permittivity. The principal indices are listed lowest first, and the birefringence is their spread.", "Tensors have x along a and y in the plane of a and b, and a Born tensor is that of the atom at its site's listed position, with a row for each direction of the field. An element's sites are numbered in the structure's order.", "The listed frequencies are harmonic, at Γ and transverse, with each degenerate set given once. Stability away from Γ wasn't calculated.", "The values leave out spin–orbit coupling.", "The remaining notes are on the crystal's structure and ground state.", "The gap in r²SCAN is typically 20 to 30% too narrow, by our tests."], "structure": {"cell": {"a": 7.917, "b": 5.265, "c": 6.558, "beta": 91.28}, "sites": [["Mg", "2a", 0, 0, 0], ["Sn", "2c", 0, 0, 0.5], ["P", "4i", 0.3488, 0, 0.2544], ["O", "4i", 0.2432, 0, 0.0644], ["O", "4i", 0.2499, 0, 0.4537], ["O", "8j", 0.0347, 0.2584, 0.7385]], "relaxed_in": "r²SCAN", "starting_structure": "a calculated one, made by putting other elements into a structure from the Materials Project or the Crystallography Open Database and relaxing it with the learned potential PET-OMat"}, "values": {"static_permittivity": 7.88, "electronic_permittivity": 2.89, "ionic_permittivity": 4.99, "refractive_index": 1.7, "principal_refractive_indices": [1.677, 1.708, 1.712], "birefringence": 0.034, "reflectance_below_the_gap": 0.067, "electronic_polarisability_Å3_per_formula_unit": 12.6, "static_permittivity_tensor": [[5.99, 0, -0.4], [0, 10.4, 0], [-0.4, 0, 7.25]], "electronic_permittivity_tensor": [[2.91, 0, 0.04], [0, 2.92, 0], [0.04, 0, 2.83]], "born_charges_e": [{"site": "Mg", "mean": 2.3, "tensor": [[2.25, 0, -0.21], [0, 2.05, 0], [0.28, 0, 2.58]]}, {"site": "Sn", "mean": 4.18, "tensor": [[4.35, 0, 0.53], [0, 4.43, 0], [-0.37, 0, 3.77]]}, {"site": "P", "mean": 3.62, "tensor": [[3.63, 0, -0.52], [0, 4.0, 0], [0.46, 0, 3.21]]}, {"site": "O1", "mean": -1.55, "tensor": [[-1.71, 0, -0.38], [0, -1.15, 0], [-0.64, 0, -1.79]]}, {"site": "O2", "mean": -1.67, "tensor": [[-2.2, 0, 0.89], [0, -1.14, 0], [0.54, 0, -1.65]]}, {"site": "O3", "mean": -1.82, "tensor": [[-1.51, -0.79, -0.07], [-0.8, -2.48, -0.26], [-0.16, -0.27, -1.48]]}], "infrared_active_frequencies_cm-1": [153, 170, 174, 212, 219, 280, 302, 397, 420, 479, 499, 549, 554, 655, 909, 942, 1031, 1204], "permittivity_that_each_adds": [0.01, 0.87, 0.38, 0.68, 0.46, 0.72, 0.43, 0.07, 0.19, 0.06, 0.22, 0.01, 0.07, 0.1, 0.35, 0.09, 0.16, 0.11], "other_optical_frequencies_cm-1": [178, 198, 258, 261, 336, 395, 439, 483, 553, 553, 670, 887, 936, 1018, 1244], "highest_polar_longitudinal_frequency_cm-1": 1283}, "ground_state": {"method": "r²SCAN", "program": "dft", "energy_above_hull_meV_per_atom": 11, "magnetic_order": "none"}, "notes_on_the_results": {"notes": ["Of the 4.99 that the ions add to the mean permittivity, 0.87 comes from the vibration at 170 cm⁻¹ (kinetic energy 77% O and 19% Mg), 0.72 from that at 280 cm⁻¹ (72% O and 20% Sn) and 0.68 from that at 212 cm⁻¹ (35% Mg, 33% Sn, 18% O and 14% P). The polar vibrations' mean frequency, weighted by what each adds and taken over inverse squares, is 242 cm⁻¹.", "The lowest optical vibration's kinetic energy is 50% Mg, 35% Sn and 13% O, and the highest one's 60% O and 40% P.", "The structure's symmetry forbids piezoelectricity."]}, "run_times": {"this_property": ["r²SCAN DFPT Γ-point phonons, permittivity and Born charges with their ground state (12 atoms, 75 k-points, further k-points of its own for the field's response): 32 s on 16 vCPUs (Intel Xeon)."]}}